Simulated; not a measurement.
{"formula": "BaIn2", "space_group": "Imma", "property": "surface energy and work function", "of": {"face": "(1 1 0)", "termination": "In, with Ba at 0.82 Å beneath it as cut"}, "method": {"name": "r²SCAN on a slab", "program": "dft", "known_error": "In our r²SCAN tests, work functions were 0.2 eV too low on average and up to 0.7 (37 faces of 16 crystals), and five elements' mean surface energies within 21% of measurement; compounds' are untested."}, "notes": ["The surface stress is rough: in our test on one face of a metal, it went from 0.8 to 1.9 N/m with the mesh and the thickness.", "The slab is bare and stoichiometric. A learned potential (PET-OMat) chose its cut and starting positions, from which r²SCAN relaxed it. A reconstruction may have been missed, and no other thickness was tried."], "caution": "The crystal's structure or ground state is in some doubt; see the notes after the results.", "values": {"surface_energy_J_per_m2": 0.79, "work_function_eV": 2.89, "tensile_surface_stress_averaged_over_directions_N_per_m": 0.3, "outer_atoms_move_out_from_slab_middle_A": {"In": -0.36}}, "structure": {"cell": {"a": 5.28, "b": 8.61, "c": 8.606}, "sites": [["Ba", "4e", 0, 0.25, 0.0479], ["In", "8h", 0, 0.0686, 0.6609]], "relaxed_in": "r²SCAN", "starting_structure": "a calculated one from the Materials Project", "slab": {"atoms": 24, "thickness_A": 18.0, "surface_cell": {"a": 6.63, "b": 6.63, "gamma": 80.9}}}, "ground_state": {"method": "r²SCAN", "program": "dft", "energy_above_hull_meV_per_atom": 0, "magnetic_order": "none"}, "notes_on_the_results": {"notes": ["The cut breaks 23.0 Ba–In (3.56 to 3.93 Å), 6.9 In–In (3.01 to 3.05 Å) and 4.6 Ba–Ba (4.37 to 4.38 Å) bonds per nm², for the two new faces together.", "The remaining notes are on the crystal's structure and ground state.", "Learned potentials relaxed some other structures of this formula and put them higher, and DFT didn't calculate them, so one may still be lower."]}, "run_times": {"this_property": ["The learned potential PET-OMat, first guess at the structure, which DFT may not use (6 atoms): 9 s on 4 vCPUs (AMD EPYC).", "The learned potential PET-OMat, screening and relaxations of candidate slabs, 3 runs (at most 112 atoms): from 29 s (1 face) to 1.9 min (12 faces) on 16 vCPUs, summing to 3.0 min.", "r²SCAN relaxation in a fixed cell, 3 runs (cell with vacuum, 4 steps): from 18 s (18 atoms, 36 k-points) to 49 s (24 atoms, 36 k-points) on 16 vCPUs (AMD EPYC), summing to 88 s.", "r²SCAN single point, 6 runs: from 12 s (6 atoms, 11×11×11 k-mesh) to 61 s (24 atoms, 81 k-points, cell with vacuum) on 16 vCPUs (AMD EPYC), summing to 2.6 min.", "Together these used 1.9 vCPU-hours.", "These runs were for 3 cuts of its faces together."]}}